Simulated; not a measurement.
{"formula": "Tm(SeO3)F", "space_group": "P2_1/c", "property": "phonon spectrum", "method": {"name": "harmonic phonons by finite displacements in r²SCAN", "program": "Our DFT code for the forces and phonopy 4.13 for the interpolation, with our own scripts for the force constants and sums", "known_error": "In our tests of r²SCAN on insulators without moments, the highest optical frequency at Γ, without any longitudinal shift, was typically 1.3% from the measured one (91 crystals) and the entropy at 298 K 1.2% (62), with nine in ten within about 6 and 4%, but one soft polar mode was 30% too low."}, "notes": ["The force constants are from frozen waves at 8 distinct wavevectors, on a superlattice that is at least 12 Å across.", "The LO–TO splitting is from Born charges and ε∞ found by perturbation theory in our DFT code with r²SCAN.", "The optical frequencies at Γ are without the shift of the longitudinal modes.", "The sums over the modes are given whether or not the crystal survives to each temperature, and leave out anharmonicity and thermal expansion.", "The sums also lack the part of the 4f electrons that are held in the core.", "An instability between the calculated wavevectors could be missed, as could a weak one to a uniform strain.", "The Debye temperature is that of a Debye spectrum with the same mean frequency, and can lie far from the usual one, which rests on the sound waves.", "The dispersion's lines are in the reciprocal axes of the conventional cell, and run from Γ up to the wave that doubles the primitive cell. A point with * is interpolated, which is least sure for the lowest branches, and can make a real mode imaginary. At ζ = 0 the longitudinal modes have their shift for that direction.", "Wavevectors q are in the reciprocal axes of the conventional cell.", "Our tests of these vibrations against measurement had no crystal with a partly filled 4f shell in the core.", "The remaining notes are on the crystal's structure and ground state.", "Tm is calculated as trivalent, with its 4f electrons held in the core, so their moment and levels are left out. Its PAW file is pslibrary's, regenerated with an added f projector that was set by agreement with VASP.", "Tm's empty 4f level may really lie below the conduction band, and narrow the gap.", "The gap in r²SCAN is usually too narrow, unless a real 4f level lies inside it."], "values": {"has_imaginary_modes": false, "highest_frequency_cm-1": 877, "optical_frequencies_at_gamma_cm-1": [63, 76, 92, 98, 104, 109, 109, 110, 114, 120, 121, 123, 133, 139, 143, 149, 154, 167, 175, 178, 179, 193, 200, 208, 209, 210, 217, 218, 231, 243, 247, 256, 269, 277, 279, 287, 288, 316, 327, 340, 342, 358, 364, 378, 386, 405, 409, 433, 439, 446, 450, 476, 478, 480, 484, 489, 492, 645, 650, 684, 686, 742, 749, 752, 760, 818, 823, 825, 842], "highest_longitudinal_frequency_at_gamma_cm-1": 877, "frequencies_at_zone_boundary_cm-1": {"q = (1/2, 0, 0)": [39, 52, 56, 88, 89, 99, 104, 108, 111, 114, 114, 115, 120, 130, 135, 141, 141, 142, 143, 164, 172, 173, 177, 187, 198, 199, 201, 217, 218, 223, 227, 228, 238, 263, 265, 269, 275, 284, 294, 299, 320, 330, 340, 357, 358, 366, 368, 373, 404, 413, 438, 439, 446, 453, 460, 462, 476, 495, 517, 523, 639, 655, 677, 698, 732, 756, 769, 813, 822, 825, 847, 858], "q = (0, 0, 1/2)": [46, 46, 61, 61, 89, 89, 97, 97, 108, 108, 115, 115, 126, 126, 134, 134, 141, 141, 152, 152, 162, 162, 176, 176, 201, 201, 205, 205, 214, 214, 224, 224, 249, 249, 269, 269, 281, 281, 283, 283, 330, 330, 333, 333, 362, 362, 384, 384, 427, 427, 435, 435, 462, 462, 480, 480, 484, 484, 499, 499, 649, 649, 695, 695, 748, 748, 753, 753, 823, 823, 842, 842], "q = (0, 1/2, 0)": [58, 58, 63, 63, 79, 79, 88, 88, 107, 107, 116, 116, 127, 127, 137, 137, 149, 149, 153, 153, 169, 169, 185, 185, 193, 193, 209, 209, 222, 222, 223, 223, 239, 239, 255, 255, 281, 281, 288, 288, 328, 328, 357, 357, 373, 373, 374, 374, 413, 413, 427, 427, 449, 449, 478, 478, 482, 482, 499, 499, 668, 668, 705, 705, 751, 751, 754, 754, 822, 822, 840, 840], "q = (1/2, 0, 1/2)": [62, 62, 80, 80, 93, 93, 105, 105, 111, 111, 115, 115, 133, 133, 138, 138, 144, 144, 156, 156, 163, 163, 183, 183, 195, 195, 209, 209, 210, 210, 226, 226, 249, 249, 274, 274, 284, 284, 293, 293, 331, 331, 344, 344, 363, 363, 372, 372, 424, 424, 434, 434, 450, 450, 463, 463, 482, 482, 520, 520, 645, 645, 692, 692, 737, 737, 796, 796, 822, 822, 850, 850], "q = (1/2, 1/2, 0)": [62, 62, 85, 85, 89, 89, 95, 95, 106, 106, 123, 123, 125, 125, 136, 136, 157, 157, 161, 161, 171, 171, 184, 184, 195, 195, 207, 207, 211, 211, 234, 234, 248, 248, 265, 265, 280, 280, 289, 289, 333, 333, 348, 348, 369, 369, 383, 383, 414, 414, 428, 428, 448, 448, 465, 465, 481, 481, 513, 513, 658, 658, 673, 673, 750, 750, 789, 789, 827, 827, 846, 846], "q = (0, 1/2, 1/2)": [71, 71, 71, 71, 77, 77, 90, 90, 116, 116, 118, 118, 123, 123, 134, 134, 147, 147, 151, 151, 154, 154, 180, 180, 201, 201, 210, 210, 220, 220, 221, 221, 244, 244, 247, 247, 282, 282, 291, 291, 339, 339, 354, 354, 365, 365, 376, 376, 422, 422, 433, 433, 457, 457, 471, 471, 482, 482, 490, 490, 679, 679, 691, 691, 742, 742, 756, 756, 825, 825, 840, 840], "q = (1/2, 1/2, 1/2)": [77, 77, 81, 81, 98, 98, 100, 100, 108, 108, 114, 114, 131, 131, 134, 134, 142, 142, 161, 161, 172, 172, 186, 186, 193, 193, 197, 197, 223, 223, 225, 225, 252, 252, 259, 259, 278, 278, 296, 296, 342, 342, 355, 355, 365, 365, 374, 374, 418, 418, 430, 430, 449, 449, 463, 463, 492, 492, 500, 500, 654, 654, 678, 678, 764, 764, 771, 771, 828, 828, 846, 846]}, "dispersion_cm-1": {"(ζ, 0, 0)": {"ζ = 0": [0, 0, 0, 63, 76, 92, 98, 104, 109, 109, 110, 114, 120, 123, 123, 133, 143, 145, 149, 155, 167, 175, 178, 182, 193, 200, 208, 209, 210, 218, 231, 239, 243, 256, 269, 274, 277, 279, 288, 298, 322, 327, 340, 342, 358, 364, 380, 386, 408, 409, 433, 439, 450, 456, 476, 478, 484, 489, 492, 526, 645, 650, 685, 686, 742, 752, 760, 801, 823, 825, 842, 857], "ζ = 1/4*": [29, 30, 65, 76, 79, 94, 101, 101, 108, 113, 115, 119, 120, 122, 131, 132, 138, 143, 153, 158, 165, 166, 181, 187, 195, 202, 205, 209, 216, 222, 233, 235, 239, 264, 266, 273, 276, 281, 287, 299, 320, 329, 340, 347, 358, 365, 375, 382, 405, 411, 435, 438, 451, 456, 459, 470, 480, 492, 510, 525, 641, 652, 681, 693, 735, 758, 762, 807, 823, 824, 845, 858], "ζ = 1/2": [39, 52, 56, 88, 89, 99, 104, 108, 111, 114, 114, 115, 120, 130, 135, 141, 141, 142, 143, 164, 172, 173, 177, 187, 198, 199, 201, 217, 218, 223, 227, 228, 238, 263, 265, 269, 275, 284, 294, 299, 320, 330, 340, 357, 358, 366, 368, 373, 404, 413, 438, 439, 446, 453, 460, 462, 476, 495, 517, 523, 639, 655, 677, 698, 732, 756, 769, 813, 822, 825, 847, 858]}, "(0, ζ, 0)": {"ζ = 0": [0, 0, 0, 63, 76, 92, 98, 104, 109, 110, 110, 120, 121, 123, 133, 133, 139, 149, 154, 164, 167, 175, 178, 179, 193, 200, 208, 209, 210, 217, 218, 231, 243, 247, 262, 269, 277, 287, 288, 290, 316, 327, 341, 358, 364, 369, 378, 386, 405, 409, 433, 439, 446, 450, 477, 478, 480, 484, 492, 514, 650, 684, 686, 707, 749, 752, 755, 760, 818, 825, 840, 842], "ζ = 1/4*": [31, 33, 48, 68, 75, 85, 95, 102, 106, 106, 109, 117, 122, 130, 133, 136, 148, 151, 154, 160, 163, 175, 175, 186, 193, 198, 204, 212, 213, 218, 224, 229, 238, 251, 252, 263, 277, 282, 285, 297, 319, 331, 343, 363, 366, 373, 374, 383, 407, 412, 429, 436, 447, 450, 477, 477, 482, 483, 493, 508, 657, 676, 697, 706, 749, 753, 755, 758, 819, 824, 840, 841], "ζ = 1/2": [58, 58, 63, 63, 79, 79, 88, 88, 107, 107, 116, 116, 127, 127, 137, 137, 149, 149, 153, 153, 169, 169, 185, 185, 193, 193, 209, 209, 222, 222, 223, 223, 239, 239, 255, 255, 281, 281, 288, 288, 328, 328, 357, 357, 373, 373, 374, 374, 413, 413, 427, 427, 449, 449, 478, 478, 482, 482, 499, 499, 668, 668, 705, 705, 751, 751, 754, 754, 822, 822, 840, 840]}, "(0, 0, ζ)": {"ζ = 0": [0, 0, 0, 63, 76, 92, 98, 104, 109, 109, 110, 114, 120, 123, 133, 137, 140, 143, 149, 154, 167, 175, 178, 180, 193, 200, 208, 209, 210, 217, 218, 231, 243, 255, 256, 269, 277, 279, 287, 288, 320, 327, 340, 342, 358, 364, 380, 386, 409, 433, 439, 439, 450, 476, 478, 480, 484, 489, 492, 503, 645, 650, 686, 706, 742, 751, 752, 760, 823, 825, 839, 842], "ζ = 1/4*": [27, 31, 53, 59, 83, 90, 93, 99, 103, 108, 117, 119, 123, 127, 129, 137, 140, 141, 148, 159, 162, 170, 176, 180, 198, 201, 206, 206, 210, 218, 219, 229, 244, 254, 260, 271, 278, 281, 286, 287, 323, 328, 337, 339, 359, 364, 381, 385, 415, 434, 437, 437, 455, 470, 480, 481, 484, 486, 495, 502, 646, 650, 689, 703, 744, 749, 751, 758, 823, 824, 840, 842], "ζ = 1/2": [46, 46, 61, 61, 89, 89, 97, 97, 108, 108, 115, 115, 126, 126, 134, 134, 141, 141, 152, 152, 162, 162, 176, 176, 201, 201, 205, 205, 214, 214, 224, 224, 249, 249, 269, 269, 281, 281, 283, 283, 330, 330, 333, 333, 362, 362, 384, 384, 427, 427, 435, 435, 462, 462, 480, 480, 484, 484, 499, 499, 649, 649, 695, 695, 748, 748, 753, 753, 823, 823, 842, 842]}}, "density_of_states": {"bin_width_cm-1": 50, "percent_of_modes": [1, 9, 15, 11, 11, 9, 4, 7, 7, 8, 2, 0, 1, 5, 2, 3, 5, 0]}, "mean_frequency_cm-1": 336, "mean_frequency_by_element_cm-1": {"Tm": 133, "Se": 267, "O": 436, "F": 308}, "debye_temperature_of_the_mean_frequency_K": 645, "widest_gap_cm-1": 107, "branch_groups": [{"branches": 40, "range_cm-1": [0, 300], "kinetic_energy_percent": {"O": 36, "Tm": 29, "Se": 22, "F": 13}}, {"branches": 8, "range_cm-1": [316, 386], "kinetic_energy_percent": {"O": 52, "F": 41}}, {"branches": 12, "range_cm-1": [404, 532], "kinetic_energy_percent": {"O": 59, "F": 30}}, {"branches": 4, "range_cm-1": [639, 708], "kinetic_energy_percent": {"O": 84, "Se": 14}}, {"branches": 8, "range_cm-1": [732, 877], "kinetic_energy_percent": {"O": 87, "Se": 13}}], "zero_point_energy_meV_per_atom": 62.5, "vibrational_free_energy_meV_per_atom": {"50 K": 62, "100 K": 60, "200 K": 49, "298 K": 30, "600 K": -65, "1000 K": -247}, "vibrational_entropy_J_per_K_mol_atoms": {"50 K": 1.8, "100 K": 6.2, "200 K": 15.1, "298 K": 22.2, "600 K": 37.3, "1000 K": 49.5}, "isochoric_heat_capacity_J_per_K_mol_atoms": {"50 K": 3.9, "100 K": 9.4, "200 K": 16.1, "298 K": 19.5, "600 K": 23.2, "1000 K": 24.3}, "isochoric_specific_heat_at_298_K_J_per_g_K": 0.372, "mean_on_site_force_constant_N_per_m": {"Tm": 236, "Se": 549, "O": 230, "F": 124}, "rms_displacement_along_one_axis_at_298_K_Å": {"Tm": 0.071, "Se": 0.073, "O": 0.095, "F": 0.102}, "rms_displacement_along_one_axis_at_0_K_Å": {"Tm": 0.031, "Se": 0.036, "O": 0.059, "F": 0.061}, "rms_displacement_by_axis_at_298_K_Å": {"Tm": {"a": 0.067, "b": 0.075, "c": 0.071}, "Se": {"a": 0.067, "b": 0.073, "c": 0.08}, "O": {"a": 0.079, "b": 0.097, "c": 0.106}, "F": {"a": 0.129, "b": 0.088, "c": 0.08}}}, "structure": {"cell": {"a": 6.498, "b": 6.839, "c": 7.062, "beta": 98.35}, "sites": [["Tm", "4e", 0.1368, 0.1415, 0.3249], ["Se", "4e", 0.3534, 0.6193, 0.2902], ["O", "4e", 0.1744, 0.0306, 0.6481], ["O", "4e", 0.1775, 0.6919, 0.7793], ["O", "4e", 0.4814, 0.185, 0.3612], ["F", "4e", 0.162, 0.1194, 0.0258]], "relaxed_in": "r²SCAN", "starting_structure": "a calculated one from the Materials Project"}, "ground_state": {"method": "r²SCAN", "program": "our DFT code", "energy_above_hull_meV_per_atom": 0, "magnetic_order_without_4f_moments": "none"}, "notes_on_the_results": {"notes": ["The zone's boundary is listed only where a wave doubles the cell. The softest mode there has 64% of its kinetic energy on Tm, 14% on Se and 12% on O, and moves the atoms mostly along b."]}, "run_times": {"this_property": ["Our DFT code, r²SCAN single point, 37 runs (24 atoms, 32 k-points): 30 to 41 s each on 4 vCPUs (AMD EPYC), summing to 21 min.", "Our DFT code, r²SCAN single point, 126 runs (48 atoms, 16 k-points): 16 to 35 s each on 16 vCPUs (AMD EPYC), summing to 44 min.", "Our DFT code, r²SCAN DFPT permittivity and Born charges with their ground state (24 atoms, 36 k-points): 2.6 min on 16 vCPUs (AMD EPYC).", "phonopy, phonon spectrum and thermal properties from given force constants (24 atoms): 15 s on 4 vCPUs (Intel Xeon).", "phonopy, phonon density of states from given force constants (24 atoms): 5 s on 4 vCPUs (Intel Xeon).", "phonopy, phonon dispersion from given force constants (24 atoms): 2 s on 4 vCPUs (Intel Xeon).", "Together these used 14 vCPU-hours."]}}